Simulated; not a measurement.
{"formula": "CuInS2", "space_group": "I-42d", "property": "lattice thermal conductivity", "of": {"temperature_K": 600}, "method": {"name": "the phonons' Boltzmann equation with three-phonon, four-phonon and isotope scattering, and wave-like tunnelling between branches, on forces from r²SCAN", "program": "The DFT code, phono3py 4.13 and FourPhonon 1.3, with our own scripts for the force constants", "known_error": "In our tests near 300 K, some in PBEsol, crystals that were too anharmonic for this method or had imaginary modes came out at 0.3 to 4 times the measured value."}, "notes": ["Wavevectors q are in the reciprocal axes of the conventional cell.", "The remaining notes are on the crystal's structure and ground state.", "r²SCAN puts Cu's and Ag's filled d levels too high, so such a compound's gap is typically 0.6 to 1.1 eV too narrow, and can close."], "caution": "Some of these results are doubtful; see the notes after them.", "structure": {"cell": {"a": 5.522, "c": 11.131}, "sites": [["Cu", "4a", 0, 0, 0], ["In", "4b", 0, 0, 0.5], ["S", "8d", 0.2217, 0.25, 0.125]], "relaxed_in": "r²SCAN", "starting_structure": "a measured one from the Crystallography Open Database"}, "values": {"conductivity_W_per_m_K": null}, "ground_state": {"method": "r²SCAN", "program": "dft", "energy_above_hull_meV_per_atom": 0, "magnetic_order": "none"}, "notes_on_the_results": {"notes": ["The conductivity isn't settled, since in displacements as large as thermal motion's at 600 K the cubic forces are 31.9% of the harmonic ones, and we trust force constants of the lattice at rest only up to 30%. Its phonons' widths are on average 4.9% of their frequencies. The fitted force constants give no imaginary phonon.", "The solution itself came to 3.72 W/(m K), as a mean over directions. That and the figures below may be far off, and count as no values. In our tests, crystals that were too anharmonic mostly came out at 0.4 to 0.9 times their measured conductivities, but CuI at 4 times. The force constants were fitted to the forces in 140 randomly displaced supercells, with Born charges found by perturbation theory with r²SCAN.", "By direction, the solution came to 3.62 W/(m K) in the plane of a and b, and 3.91 along c.", "The heat capacity is 1.91 MJ/(m³ K). In displacements as large as classical thermal motion's, the cubic forces are 32% of the harmonic ones. The strongest bonds set that figure, which says little of a loosely held atom. Over all the modes, most of which carry little heat, the phonons' widths are on average 4.9% of their frequencies, and would be 2.5% without four-phonon scattering. Four-phonon collisions make 34% of the scattering of those that carry the heat.", "Half of the heat is carried by phonons below 34 cm⁻¹, and nine tenths below 76, in a spectrum that reaches 338 and whose widest gap runs from 154 to 231. Half is carried by free paths of over 87 nm, in modes that hold 0.49% of the heat capacity. Half is carried by phonons that are faster than 2.4 km/s, and half by those that live longer than 32 ps. These medians follow whichever modes still carry the heat, so more scattering can raise them.", "By frequency, 16% of the heat is carried below 20 cm⁻¹, and from there, in steps of 10 cm⁻¹, the shares are 27, 21, 14, 7, 3, 2, 3 and 3%, with 4% above 100. By branch, counted from the lowest at each wavevector, the first 6 carry 37, 32, 20, 1, 1 and 2%, and the other 18 together 9%.", "These are the 8 modes with the largest shares of the heat on this mesh of 1,210 wavevectors, each with its number of equivalent wavevectors, its frequency, speed and lifetime, and their joint share: branch 3 at q = (1/11, 0, 0), ×4, 24 cm⁻¹, 4.4 km/s, 75 ps, 5.8%; branch 1 at q = (1/11, 0, 0), ×4, 14 cm⁻¹, 2.5 km/s, 160 ps, 4.0%; branch 2 at q = (1/11, 0, 0), ×4, 15 cm⁻¹, 2.7 km/s, 130 ps, 4.0%; branch 3 at q = (1/11, 0, 1/5), ×8, 39 cm⁻¹, 4.6 km/s, 24 ps, 3.7%; branch 2 at q = (1/11, 0, 1/5), ×8, 24 cm⁻¹, 2.8 km/s, 55 ps, 3.1%; branch 3 at q = (0, 0, 1/5), ×2, 27 cm⁻¹, 4.5 km/s, 65 ps, 2.9%; branch 1 at q = (1/11, 0, 1/5), ×8, 15 cm⁻¹, 1.8 km/s, 120 ps, 2.9%; branch 3 at q = (1/11, 1/11, 0), ×4, 37 cm⁻¹, 4.5 km/s, 33 ps, 2.4%. The modes nearest Γ also stand for the longer waves that the mesh misses, so their shares, and those of the lowest frequencies, depend on the mesh. The four-phonon rates are sampled at random, so the lifetime and share of a mode that is scattered mostly that way can be far off.", "It would be 57% higher without four-phonon scattering, the same with one isotope of each element, and the same by relaxation times. Tunnelling between modes gives 5% of it, or 0.19 W/(m K), which is left out of the shares of the heat above. Tunnelling isn't calculated again for any figure in grains, with one isotope or without four-phonon scattering. Our own correction for the longest sound waves, which phono3py's mesh samples poorly, gives 15% of the conductivity. In grains of 100 nm, whose walls scatter every phonon, it is 2.10 W/(m K), or 56% as much.", "At 600 K its phonons are strongly damped. Heat then also shifts their frequencies, which is left out, and can change the value by a third or more.", "A separate calculation of its harmonic spectrum, by frozen waves, found no imaginary mode at its own wavevectors."]}, "run_times": {"this_property": ["Drawing of randomly displaced supercells: 1 s on 4 vCPUs (AMD EPYC).", "r²SCAN single point, 144 runs: from 8 s (24 atoms, 32 k-points) to 43 s (32 atoms, 36 k-points) on 16 vCPUs, summing to 48 min.", "r²SCAN DFPT permittivity and Born charges with their ground state (8 atoms, 245 k-points, 245-point k-mesh for the density and further k-points of its own for the field's response): 40 s on 16 vCPUs (AMD EPYC).", "phono3py and FourPhonon, phonon Boltzmann transport with three-phonon scattering and randomly sampled four-phonon processes, after a fit of force constants to given forces (8 atoms, 1,210 three-phonon q-points): 2.5 min on 16 vCPUs (Intel Xeon).", "Together these used 14 vCPU-hours."]}}